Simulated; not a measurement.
{"step": "Rh(C2H4)2(acac)* → Rh(C2H4)(acac)* + C2H4*", "abbreviations": {"acac": "acetylacetonate, C5H7O2"}, "face": "Rh(100)", "about": "Part of a network of reactions for the thermal atomic layer deposition of Rh on itself. The slab was cut from the crystal at rev-vdW-DF2's lattice (a = 3.811 Å), and is 7.6 Å thick, with its lowest 60% of atoms held. In rev-vdW-DF2 its surface energy is 14% above that of the lowest face that was tried, (111). In rev-vdW-DF2's tests of this slab with Cl, CO and an adatom, a finer k-mesh than the energies' moved an energy of adsorption by up to 0.01 eV (0.6%), a wider cell (where the site was the same) by 0.007 eV (0.4%), and more held layers by 0.02 eV (1.1%), where the percentages are of those energies' mean size.", "method": "Plane-wave PAW DFT in our DFT code. rev-vdW-DF2 made the structures and vibrations, from starts that learned potentials proposed, and r²SCAN+rVV10, optB88-vdW and RPBE are single points on those structures. optB88-vdW is close kin to rev-vdW-DF2, so their agreement shows little, and RPBE has no dispersion, so it binds large fragments too weakly. A star marks what is adsorbed. Each fragment is alone in its cell on a clean face, where a film that grows is crowded and rough. Energies are electronic, with no zero-point energy unless they say so. The slab is Rh125, with its lowest 75 atoms held, in a cell of 1.82 nm² by 25 Å, with a dipole correction. Its k-mesh is 2×2 shifted for structures and 3×3 shifted for energies, which are extrapolated from a Gaussian smearing of 0.2 eV. Each energy had a search for lower electronic states. rev-vdW-DF2's also tested for a magnet, and the other methods have spin only where it found one. Wavenumbers are with the slab held still, so by the reduced mass the stretch of a bond to one of its atoms is too low, by up to about half where that atom is much the lighter. Reactants and products are each at their lowest found, and apart, from runs that aren't among those timed here. For a metal complex that any cycle doses, a whole silane, H2, O2, O3 and N2O, that is only among the forms in which it lands from the gas. Free molecules and solids were relaxed in rev-vdW-DF2 too, in cells and meshes of their own, and each method has one cutoff for them and the slab. Atoms count as bonded within 1.22 times the sum of their covalent radii plus 0.1 Å, and hollows of different stacking aren't told apart.", "search": "The learned potential PET-MAD began 32 scans, and refined the lowest, which it also tried at 24 other places. Another learned potential climbed from 32 copies of the lowest tops. DFT tried 1 of the lowest paths, and a lower one may exist. Moves between sites and conformers are taken to be faster than the step. One calculator jumped between all these structures, which is the likely cause of any warning on its trajectory's energy.", "known_errors": ["Against 15 barriers of small molecules on Ru, Rh, Ir and NiAl, derived from measurements (three are those of functionals that match molecular beams, one of them RPBE), the mean absolute error was 0.41 eV (46% of the mean size) in rev-vdW-DF2, 0.50 (55%) in r²SCAN+rVV10, 0.35 (39%) in optB88-vdW and 0.16 (18%) in RPBE. On average rev-vdW-DF2 put the 7 from the gas 0.56 eV (77%) too low, the 5 splittings on the surface 0.29 eV (31%) too low and the 3 recombinations 0.28 eV (22%) too high. In rev-vdW-DF2, 29 differences between them of over 0.2 eV (0.87 on average) were 58% off, and 86% had the right sign. So rev-vdW-DF2 missed our pass mark (0.2 eV and 25%, with differences under 50% off and 85% right in sign). RPBE met it. Trends between faces are barely tested. No measured case had a halogen, a precursor or a large ligand, or was on Mo or a silicide.", "In all 26 whole reactions that were checked against tabulated enthalpies (of metal halides, carbonyls and RuO₄), all four methods put the way from the gaseous precursor to the film too far uphill, by a mean 1.6 to 1.9 eV a molecule (47% to 57% of the mean size). Their spread doesn't show this error, and how it's shared among the steps is unknown.", "A random 162 steps were searched again on PET-MAD alone, about three times as hard and from another seed. In rev-vdW-DF2 its top was over 0.1 eV lower (about 14% of a typical barrier) in 24, and that much higher in 11. Only 10 of the lower ones were converged saddles that lead to the products, and those were at most 0.5 eV lower.", "As a test of the program alone, VASP made r²SCAN+rVV10 single points on the same structures for 1099 steps of smaller fragments without spin. Its barriers differed from our DFT code's by a mean 0.004 eV (0.6% of their mean size), and by at most 0.03."], "outcome": "The top is a saddle that was converged on DFT's forces, with a negative curvature along its mode. DFT relaxations from its two sides gave the structures before and after it. Those could stop at 0.05 eV/Å, so either may be a shelf and no true minimum. It's the highest point of a path of several stages, not all of which DFT followed. The reactants are still whole on both sides of this saddle, so it only changes how they're bound. A further search went on from there towards the products, and its top lies 0.44 eV lower in rev-vdW-DF2, though that is no converged saddle.", "top_above_the_reactants_eV": {"rev-vdW-DF2": 0.12, "r²SCAN+rVV10": 0.16, "optB88-vdW": 0.1, "RPBE": 0.14, "range": "0.06 eV, 46% of their mean size (0.06 eV without RPBE)"}, "top_above_the_free_molecule_eV": {"rev-vdW-DF2": -2.92, "r²SCAN+rVV10": -3.58, "optB88-vdW": -2.87, "RPBE": 0.06, "range": "3.64 eV, 154% of their mean size (0.71 eV without RPBE)", "signs": "differ, but only by RPBE's"}, "reaction_energy_eV": {"rev-vdW-DF2": -0.91, "r²SCAN+rVV10": -0.93, "optB88-vdW": -0.92, "RPBE": -1.07, "range": "0.16 eV, 17% of their mean size (0.02 eV without RPBE)", "signs": "agree"}, "rates": {"about": "By transition-state theory, at kT/h over the highest in free energy of the top and the two sides, with no tunnelling, diffusion or count of equivalent paths. Where two fragments meet, a constant is per site, and is to be multiplied by both coverages. The adsorbate's atoms vibrate harmonically on a rigid slab, with imaginary modes and those under 50 cm⁻¹ raised to that, which understates the entropy of what is loosely bound.", "°C": [200, 300, 400], "forward": {"rev-vdW-DF2_zero_point_change_to_the_top_eV": -0.03, "rev-vdW-DF2_prefactor_over_the_top_at_300_°C_per_s": "7.2e+12", "log10_rate_constant_per_s": {"rev-vdW-DF2": [11.8, 12.0, 12.2], "r²SCAN+rVV10": [11.4, 11.7, 11.9], "optB88-vdW": [12.0, 12.2, 12.4], "RPBE": [11.7, 11.9, 12.1], "range": [0.6, 0.5, 0.5], "range_without_RPBE": [0.6, 0.5, 0.5]}}, "backward": {"rev-vdW-DF2_zero_point_change_to_the_top_eV": 0.02, "rev-vdW-DF2_prefactor_over_the_top_at_300_°C_per_s": "5.8e+11", "log10_rate_constant_per_s": {"rev-vdW-DF2": [0.6, 2.5, 3.8], "r²SCAN+rVV10": [0.0, 2.0, 3.4], "optB88-vdW": [0.7, 2.6, 4.0], "RPBE": [-1.2, 1.0, 2.6], "range": [1.9, 1.6, 1.4], "range_without_RPBE": [0.7, 0.6, 0.6]}}, "from_the_gas": {"about": "Of an ideal gas that is trapped at every collision, and then either leaves or takes this step, on 15 sites a nm².", "collisions_per_site_and_s_at_10_Pa": [5000.0, 4600.0, 4200.0], "log10_chance_per_collision": {"rev-vdW-DF2": [0.0, 0.0, 0.0], "r²SCAN+rVV10": [0.0, 0.0, 0.0], "optB88-vdW": [0.0, 0.0, 0.0], "RPBE": [-7.0, -7.0, -7.0], "range": [7.0, 7.0, 7.0], "range_without_RPBE": [0.0, 0.0, 0.0]}}}, "in_rev-vdW-DF2": {"apart": {"Rh(C2H4)2(acac)*": "Rh to 4 Rh; C to 1 Rh (×3); H to 1 Rh; O to 1 Rh (×2); C to 2 Rh", "Rh(C2H4)(acac)*": "Rh to 4 Rh; C to 1 Rh (×2); O to 1 Rh (×2); C to 2 Rh", "C2H4*": "C to 1 Rh (×2)"}, "along_the_path": {"before": {"eV_against_the_top_on_the_structures_mesh": -0.12, "parting_Rh1–C8_Å": 2.12, "bonded": "Rh to 4 Rh; C to 1 Rh (×3); H to 1 Rh; O to 1 Rh (×2); C to 2 Rh"}, "top": {"eV_against_the_top_on_the_structures_mesh": 0.0, "parting_Rh1–C8_Å": 2.13, "bonded": "Rh to 4 Rh; C to 1 Rh (×3); O to 1 Rh (×2); C to 2 Rh"}, "after": {"eV_against_the_top_on_the_structures_mesh": -0.44, "parting_Rh1–C8_Å": 2.15, "bonded": "Rh to 4 Rh; C to 2 Rh (×2); H to 1 Rh; C to 1 Rh (×2); O to 1 Rh (×2)"}}, "at_the_top": {"bonds_to_the_slab_Å": {"Rh1–Rh(s)": [2.78, 2.83, 2.97, 2.98], "C5–Rh(s)": [2.16], "C18–Rh(s)": [2.15], "O19–Rh(s)": [2.06], "C20–Rh(s)": [2.37, 2.42], "C22–Rh(s)": [2.15], "O27–Rh(s)": [2.03]}, "own_bonds_Å": {"Rh1–C2": 2.08, "Rh1–C5": 2.51, "C2–C5": 1.44, "C5–H7": 1.14, "Rh1–C8": 2.13, "Rh1–C11": 2.15, "C8–C11": 1.42, "C14–C18": 1.51, "Rh1–O19": 2.25, "C18–O19": 1.36, "C18–C20": 1.46, "C20–C22": 1.45, "C22–C23": 1.51, "Rh1–O27": 2.16, "C22–O27": 1.37}, "bader_charge_e": -0.46, "bader_charges_e": {"Rh1": 0.57, "C2": -0.07, "C5": -0.17, "C8": -0.1, "C11": -0.08, "C14": 0.03, "C18": 0.52, "O19": -1.01, "C20": -0.11, "C22": 0.48, "C23": 0.03, "O27": -0.98}, "work_function_eV": {"clean": 5.37, "with_it": 4.5}, "d_band_centre_of_the_bonded_atoms_when_clean_eV": -1.69, "largest_move_of_a_slab_atom_Å": 0.11, "wavenumbers_cm-1": "231i 57 64 69 91 105 131 146 152 155 159 176 215 229 230 234 258 279 300 328 366 377 387 418 453 460 491 522 562 572 627 699 793 794 816 829 861 870 890 905 938 942 953 983 991 994 1027 1065 1136 1149 1170 1181 1186 1198 1230 1308 1339 1342 1380 1402 1405 1413 1415 1416 1429 1474 2407 2895 2896 2950 2951 2982 2987 2990 3021 3023 3040 3061 3067 3068 3121", "structure_Å": "Rh1 0.00 0.00 2.20; C2 0.92 -1.54 3.26; H3 1.29 -1.20 4.23; H4 0.15 -2.32 3.32; C5 1.90 -1.64 2.21; H6 2.87 -1.17 2.41; H7 1.98 -2.69 1.77; C8 1.25 1.45 3.14; H9 2.27 1.07 3.30; H10 1.21 2.41 2.62; C11 0.21 1.10 4.03; H12 0.40 0.47 4.90; H13 -0.65 1.77 4.13; C14 -3.71 -2.37 2.96; H15 -4.81 -2.29 2.93; H16 -3.42 -3.37 2.62; H17 -3.37 -2.25 4.01; C18 -3.05 -1.31 2.10; O19 -1.70 -1.47 2.05; C20 -3.65 0.02 2.06; H21 -4.66 0.05 2.48; C22 -2.97 1.30 2.09; C23 -3.55 2.39 2.96; H24 -3.20 2.26 4.00; H25 -4.65 2.38 2.95; H26 -3.21 3.38 2.61; O27 -1.61 1.42 1.97; Rh(s) -1.11 -1.42 0.08; Rh(s) -1.11 1.39 0.00; Rh(s) 1.60 -1.35 0.09; Rh(s) 1.59 1.34 0.06; Rh(s) -3.82 -1.39 0.10; Rh(s) -3.82 1.36 0.11"}}, "notes": ["Whatever has over nine atoms other than H is in a wider cell than the rest. Each energy is taken against its own cell's clean slab."], "run_times": ["a search for a fragment's poses with the learned potential PET-MAD (152 atoms): 3,160 s on 16 vCPUs (AMD EPYC).", "a search for a step's saddles with the learned potential PET-MAD, 2 runs (152 atoms): 2,849 to 4,858 s each on 16 vCPUs (AMD EPYC).", "rev-vdW-DF2 search for a saddle and its ends in our DFT code, with the learned potential PET-MAD choosing the steps, 2 runs (152 atoms): 1,568 to 3,838 s each on 16 vCPUs (AMD EPYC).", "rev-vdW-DF2 relaxation of a slab in our DFT code (125 atoms): 209 s on 16 vCPUs (Intel Xeon).", "a run of our DFT code that needed more memory, 2 runs (125 to 152 atoms): 273 to 912 s each on 16 vCPUs (AMD EPYC, Intel Xeon).", "rev-vdW-DF2 single point on a slab in our DFT code, with a search for lower electronic states, 2 runs (125 to 152 atoms): 495 to 1,073 s each on 32 vCPUs (AMD EPYC, Intel Xeon).", "r²SCAN+rVV10 single point on a slab in our DFT code, with a search for lower electronic states, 2 runs (125 to 152 atoms): 528 to 561 s each on 16 vCPUs (AMD EPYC, Intel Xeon).", "optB88-vdW single point on a slab in our DFT code, with a search for lower electronic states, 2 runs (125 to 152 atoms): 151 to 230 s each on 16 vCPUs (AMD EPYC).", "RPBE single point on a slab in our DFT code, with a search for lower electronic states, 2 runs (125 to 152 atoms): 153 to 285 s each on 16 vCPUs (AMD EPYC, Intel Xeon).", "rev-vdW-DF2 single point on a slab in our DFT code, with a search for lower electronic states (125 atoms): 210 s on 16 vCPUs (Intel Xeon).", "searches for saddles and their ends with a learned potential, and not DFT (152 atoms): 32 s on one shared H100.", "rev-vdW-DF2 force constants of an adsorbate by finite differences in our DFT code, 5 runs (152 atoms): 1,245 to 2,903 s each on 16 vCPUs (AMD EPYC, Intel Xeon)."]}